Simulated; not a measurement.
{"formula": "CsCdInI4", "space_group": "P2_1/m", "property": "electric field gradients and quadrupole couplings", "method": {"name": "r²SCAN+rVV10", "program": "dft", "known_error": "In our tests on 74 crystals, 83 quadrupole couplings of various elements lay typically 10% from the measured ones, and within 25% four times in five, though small ones can be far off."}, "notes": ["The gradients are for atoms at rest. Vzz is the tensor's principal value of largest size. A coupling is the size of eQVzz/h, for the isotope's tabulated quadrupole moment Q (Stone, IAEA, INDC(NDS)-0833, 2021). A site's number counts its element's sites in the structure's order.", "Spin–orbit coupling is left out, which can move the gradients at and beside In and I. In our tests it moved some heavy elements' by next to nothing, and Bi's in Bi₂Se₃ by over half.", "The remaining notes are on the crystal's structure and ground state.", "The gap of a halide in r²SCAN+rVV10 is typically 25 to 35% too narrow, by our tests."], "caution": "The crystal's structure or ground state is in some doubt; see the notes after the results.", "structure": {"cell": {"a": 7.042, "b": 8.302, "c": 11.287, "beta": 113.25}, "sites": [["Cs", "2e", 0.2653, 0.25, 0.0714], ["Cd", "2e", 0.8011, 0.25, 0.6946], ["In", "2e", 0.1595, 0.25, 0.5061], ["I", "2e", 0.5716, 0.25, 0.4306], ["I", "2e", 0.6256, 0.25, 0.8741], ["I", "4f", 0.0631, 0.5183, 0.7533]], "relaxed_in": "r²SCAN+rVV10", "starting_structure": "a calculated one from the Alexandria database"}, "values": {"sites": {"Cs": {"Vzz_1e21_V_per_m2": -2.1, "asymmetry": 0.76, "isotope": "133Cs", "quadrupole_coupling_size_MHz": 0.174, "highest_NQR_line_MHz": 0.035}, "Cd": {"Vzz_1e21_V_per_m2": -3.01, "asymmetry": 0.25}, "In": {"Vzz_1e21_V_per_m2": -3.38, "asymmetry": 0.56, "isotope": "115In", "quadrupole_coupling_size_MHz": 63.1, "highest_NQR_line_MHz": 10.2}, "I1": {"Vzz_1e21_V_per_m2": 29.1, "asymmetry": 0.69, "Vzz_axis": "towards a neighbouring Cd", "isotope": "127I", "quadrupole_coupling_size_MHz": 485, "highest_NQR_line_MHz": 135}, "I2": {"Vzz_1e21_V_per_m2": 36.1, "asymmetry": 0.07, "Vzz_axis": "towards a neighbouring Cd", "isotope": "127I", "quadrupole_coupling_size_MHz": 600, "highest_NQR_line_MHz": 180}, "I3": {"Vzz_1e21_V_per_m2": 24.7, "asymmetry": 0.69, "Vzz_axis": "towards a neighbouring Cd", "isotope": "127I", "quadrupole_coupling_size_MHz": 411, "highest_NQR_line_MHz": 115}}}, "ground_state": {"method": "r²SCAN+rVV10", "program": "dft", "energy_above_hull_meV_per_atom": 28, "magnetic_order": "none"}, "notes_on_the_results": {"notes": ["By Löwdin's projections, I1's p orbital along the axis of Vzz holds 1.72 electrons, and the two across it 1.85 each on average; I2's p orbital along the axis of Vzz holds 1.71 electrons, and the two across it 1.88 each on average; I3's p orbital along the axis of Vzz holds 1.75 electrons, and the two across it 1.82 each on average. These counts move charge from anions to cations, so they compare only between sites with like neighbours, and to about 0.03 electron. In our tests an imbalance of under 0.2 electron followed the gradient poorly.", "The remaining notes are on the crystal's structure and ground state.", "The crystal's relaxation moved far from the starting structure."]}, "run_times": {"this_property": ["r²SCAN+rVV10 single point with electric field gradients (14 atoms, 72 k-points): 20 s on 16 vCPUs (Intel Xeon).", "r²SCAN+rVV10 single point (14 atoms, 72 k-points): 23 s on 16 vCPUs (Intel Xeon).", "Together these used 11 vCPU-minutes."]}}